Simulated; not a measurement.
{"formula": "Ca2HfVO6", "space_group": "C2/m", "property": "band gap and magnetic moments under pressure", "method": {"name": "r²SCAN+U (U = 1 eV on V), from cells of slightly less and more volume with the shape and atoms relaxed, at 0 K", "program": "dft", "known_error": "In our tests of r²SCAN on nine mostly stiff crystals without moments, the gap's dE/d ln V was on average 1.0 eV from the measured one and its dE/dP 7 meV per GPa, though a soft crystal's error per GPa can be many times that, and those tests say nothing of a magnet's slopes."}, "notes": ["The slopes leave out spin–orbit coupling, which can change them.", "The remaining notes are on the crystal's structure and ground state.", "r²SCAN+U can choose the wrong magnetic order, or give one to a crystal that really has none.", "A U can give moments to a compound with one d electron that really has none, as it does the metal SrVO₃, and VO₂, whose ions really pair."], "values": {"gap_slope_with_pressure_meV_per_GPa": -6.3, "gap_slope_with_log_volume_eV": 1.14, "least_direct_gap_slope_with_log_volume_eV": 1.01, "log_moment_slope_with_log_volume": 0.43, "hydrostatic_bulk_modulus_GPa": 181}, "structure": {"cell": {"a": 9.426, "b": 5.572, "c": 5.546, "beta": 125.71}, "sites": [["Ca", "4i", 0.2487, 0, 0.7293], ["Hf", "2a", 0, 0, 0], ["V", "2d", 0, 0.5, 0.5], ["O", "4i", 0.2641, 0, 0.1687], ["O", "8j", 0.0533, 0.255, 0.3095]], "relaxed_in": "r²SCAN+U (U = 1 eV on V)", "starting_structure": "a calculated one from the Alexandria database"}, "ground_state": {"method": "r²SCAN+U", "program": "dft", "energy_above_hull_meV_per_atom": 40, "band_gap_eV": 1.03, "band_gap_with_spin_orbit_eV": 1.03, "magnetic_order": "antiferromagnetic"}, "notes_on_the_results": {"notes": ["With 2% less and more volume (steps of 0.02 in ln V), and the shape and atoms relaxed, in the same magnetic order, the pressure changes by +3.78 and −3.46 GPa, which is a bulk modulus of 181 GPa. Each 1% of volume changes a by 0.33%, b by 0.39% and c by 0.27%, and the angles too.", "The r²SCAN+U gap changes by −24 meV when squeezed and by +22 meV when stretched, so dE/d ln V is 1.14 eV and dE/dP is −6.3 meV per GPa.", "The least direct gap changes by −20 meV when squeezed and by +21 meV when stretched, so its dE/d ln V is 1.01 eV and its dE/dP is −5.6 meV per GPa.", "The integral of the spin density's size, which is 0.12 μB per atom, changes by −0.83% when squeezed and by +0.89% when stretched, so d ln m/d ln V is 0.43."]}, "run_times": {"this_property": ["r²SCAN+U relaxation in a fixed cell, 9 runs (20 atoms, 150 k-points, spin-polarised): from 55 s (3 steps) to 2.8 min (5 steps) on 16 vCPUs, summing to 15 min.", "r²SCAN+U single point with band energies, 3 runs (20 atoms, 150 k-points, spin-polarised): from 41 s (bands at 101 k-points) to 62 s (bands at 95 k-points) on 16 vCPUs (AMD EPYC), summing to 2.4 min.", "Together these used 4.7 vCPU-hours."]}}